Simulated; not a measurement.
{"material": "β-Al₀.₇₅Ga₁.₂₅O₃/β-AlGaO₃ on β-AlGaO₃(001)", "family": "junctions of β-Ga₂O₃'s alloys", "design": {"substrate": "beta-AlGaO3", "face": "001", "first": "beta-Al0.75Ga1.25O3", "second": "beta-AlGaO3"}, "junction": "β-Al₀.₇₅Ga₁.₂₅O₃/β-AlGaO₃ on β-AlGaO₃(001)", "structure": "β-gallia", "substrate": "β-AlGaO₃", "face": "(001)", "method": {"program": "dft", "version": "0.2.0 for most permittivities and relaxations of superlattices", "settings": "PAW at 520 eV. Each layer is relaxed in r²SCAN as a strained bulk crystal. Its band edges are those of a dielectric-dependent hybrid, which is PBE0 with its share of exact exchange set once to the inverse of the layer's electronic permittivity in r²SCAN. r²SCAN adds the shifts from a finer k-mesh and from spin–orbit coupling. The potentials at the atoms of an r²SCAN superlattice line up the two layers, whose middles are held while the interfaces relax, and the barriers are the mean of its two interfaces'."}, "check_against_measurements": {"summary": "The barrier for electrons was compared with 10 measured junctions of β-(Al,Ga)₂O₃ on β-Ga₂O₃ (Bhuiyan et al., 2020, 2021 and 2023; Wakabayashi et al., 2018), each a valence offset from photoemission plus measured gaps, with up to 52% Al, which was rounded to eighths. Its mean error was 0.07 eV in a value and 0.12 eV in a change between two junctions, but nine of the ten come from one laboratory and are uncertain by 0.15 to 0.2 eV, and four are on (100), which isn't offered here since its calculated value depends by up to 0.2 eV on where the alloy's cell is cut. The barrier for holes, on which the type of alignment rests, failed its check, and the face's effect, alloys with In or more Al, other substrates and the gaps are unchecked.", "properties": {"barrier for electrons": {"bar": "met", "least_change_taken_as_resolved": "0.2 eV"}}, "failed": {"barrier for holes": "an error in a change of 0.133 eV, against a bar of 0.06 and 0.125 for predicting no change"}}, "warnings": "An alloy is one small ordered cell, the interfaces are undoped, and the atoms don't vibrate. Whether a layer could be grown, or would relax its strain, separate or take another structure, is untested.", "definitions": "The barrier for electrons is the second layer's conduction edge less the first's, and that for holes is the first's valence edge less the second's. Of the four methods, the last is the result, and the only one that the check against measurements speaks of. The substrate only sets the lattice in the plane. Strain is positive under tension, against a lattice that in an alloy is interpolated linearly between calculated ones.", "barriers_from_the_first_layer_into_the_second_eV": {"r²SCAN": {"electrons": 0.255, "holes": -0.019}, "HSE06": {"electrons": 0.244, "holes": 0.006}, "dielectric-dependent hybrid": {"electrons": 0.281, "holes": 0.074}, "that hybrid with spin–orbit coupling": {"electrons": 0.281, "holes": 0.074}}, "calculated_alignment": "between straddling and staggered, as one barrier is under 0.1 eV", "layers": [{"material": "β-Al₀.₇₅Ga₁.₂₅O₃", "is_an_ordered_model_of_an_alloy": true, "strains_along_the_cell_vectors_in_the_plane_percent": [-0.46, -0.57], "principal_strains_in_the_plane_percent": [-0.57, -0.46], "strain_along_the_growth_percent": 0.17, "mean_bonds_A": {"Al–O": 1.93, "Ga–O": 1.983, "Ga–O in tetrahedra": 1.84}, "electronic_permittivity_r2scan": 3.44, "share_of_exact_exchange": 0.29, "orbitals_of_the_edges_r2scan": {"valence": {"O 2p": 0.98, "Ga 4p": 0.008}, "conduction": {"O 2s": 0.309, "O 2p": 0.053, "Al 3s": 0.129, "Ga 4s": 0.495, "Ga 4p": 0.012}}, "gap_eV": {"r²SCAN": 3.711, "HSE06": 4.846, "dielectric-dependent hybrid": 5.993, "that hybrid with spin–orbit coupling": 5.994}, "structure_before_relaxing_A": {"symbols": ["O", "O", "O", "O", "O", "O", "O", "O", "O", "O", "O", "O", "Al", "Al", "Al", "Ga", "Ga", "Ga", "Ga", "Ga"], "cell": [[12.031, 0.0, 0.0], [0.0, 2.974, 0.0], [-1.382678, 0.0, 5.587144]], "positions": [[1.83302, 0.0, 0.614586], [7.84852, 1.487, 0.614586], [5.612028, 0.0, 1.435896], [11.627528, 1.487, 1.435896], [9.345407, 0.0, 2.441582], [3.329907, 1.487, 2.441582], [1.302915, 0.0, 3.145562], [7.318415, 1.487, 3.145562], [5.036294, 0.0, 4.151248], [-0.979206, 1.487, 4.151248], [8.815301, 0.0, 4.972558], [2.799801, 1.487, 4.972558], [7.506299, 0.0, 1.754363], [1.490799, 1.487, 1.754363], [3.142023, 0.0, 3.832781], [9.157523, 1.487, 3.832781], [10.664761, 0.0, 1.145364], [4.649261, 1.487, 1.145364], [-0.016439, 0.0, 4.441779], [5.999061, 1.487, 4.441779]]}, "structure_after_relaxing_A": {"symbols": ["O", "O", "O", "O", "O", "O", "O", "O", "O", "O", "O", "O", "Al", "Al", "Al", "Ga", "Ga", "Ga", "Ga", "Ga"], "cell": [[12.031, 0.0, 0.0], [0.0, 2.974, 0.0], [-1.403, 0.0, 5.579651]], "positions": [[1.840048, -0.0, 0.675806], [7.796751, 1.487, 0.639458], [5.639546, 0.0, 1.425404], [11.703074, 1.487, 1.455882], [9.294291, -0.0, 2.404518], [3.300584, 1.487, 2.45031], [1.337655, 0.0, 3.130932], [7.278413, 1.487, 3.095529], [4.951289, -0.0, 4.130136], [-0.983044, 1.487, 4.155051], [8.772342, -0.0, 4.98082], [2.783936, 1.487, 4.915155], [7.466563, -0.0, 1.750045], [1.49967, 1.487, 1.789263], [3.138944, 0.0, 3.7985], [9.150913, 1.487, 3.812808], [10.676713, 0.0, 1.159334], [4.618156, 1.487, 1.119122], [0.037066, 0.0, 4.471223], [5.977089, 1.487, 4.437217]]}}, {"material": "β-AlGaO₃", "is_an_ordered_model_of_an_alloy": true, "strains_along_the_cell_vectors_in_the_plane_percent": [0.0, 0.0], "principal_strains_in_the_plane_percent": [0.0, 0.0], "strain_along_the_growth_percent": -0.18, "mean_bonds_A": {"Al–O": 1.931, "Ga–O in tetrahedra": 1.842}, "electronic_permittivity_r2scan": 3.34, "share_of_exact_exchange": 0.299, "orbitals_of_the_edges_r2scan": {"valence": {"O 2p": 0.982, "Ga 4p": 0.007}, "conduction": {"O 2s": 0.309, "O 2p": 0.058, "Al 3s": 0.198, "Ga 4s": 0.426, "Ga 4p": 0.008}}, "gap_eV": {"r²SCAN": 3.946, "HSE06": 5.096, "dielectric-dependent hybrid": 6.348, "that hybrid with spin–orbit coupling": 6.349}, "structure_before_relaxing_A": {"symbols": ["O", "O", "O", "O", "O", "O", "O", "O", "O", "O", "O", "O", "Al", "Al", "Al", "Al", "Ga", "Ga", "Ga", "Ga"], "cell": [[12.031, 0.0, 0.0], [0.0, 2.974, 0.0], [-1.37547, 0.0, 5.545978]], "positions": [[1.833813, 0.0, 0.610058], [7.849313, 1.487, 0.610058], [5.61388, 0.0, 1.425316], [11.62938, 1.487, 1.425316], [9.348556, 0.0, 2.423593], [3.333056, 1.487, 2.423593], [1.306973, 0.0, 3.122386], [7.322473, 1.487, 3.122386], [5.04165, 0.0, 4.120662], [-0.97385, 1.487, 4.120662], [8.821716, 0.0, 4.935921], [2.806216, 1.487, 4.935921], [7.508562, 0.0, 1.741437], [1.493062, 1.487, 1.741437], [3.146967, 0.0, 3.804541], [9.162467, 1.487, 3.804541], [10.666239, 0.0, 1.136926], [4.650739, 1.487, 1.136926], [-0.010709, 0.0, 4.409053], [6.004791, 1.487, 4.409053]]}, "structure_after_relaxing_A": {"symbols": ["O", "O", "O", "O", "O", "O", "O", "O", "O", "O", "O", "O", "Al", "Al", "Al", "Al", "Ga", "Ga", "Ga", "Ga"], "cell": [[12.031, 0.0, 0.0], [0.0, 2.974, 0.0], [-1.41516, 0.0, 5.535791]], "positions": [[1.809234, -0.0, 0.648002], [7.824734, 1.487, 0.648002], [5.663588, -0.0, 1.438131], [11.679088, 1.487, 1.438131], [9.301031, -0.0, 2.425845], [3.285531, 1.487, 2.425845], [1.314809, -0.0, 3.109946], [7.330309, 1.487, 3.109946], [4.952252, -0.0, 4.09766], [-1.063248, 1.487, 4.09766], [8.806607, -0.0, 4.887789], [2.791107, 1.487, 4.887789], [7.492344, -0.0, 1.759351], [1.476844, 1.487, 1.759351], [3.123496, -0.0, 3.77644], [9.138996, 1.487, 3.77644], [10.650722, -0.0, 1.130637], [4.635222, 1.487, 1.130637], [-0.034882, -0.0, 4.405154], [5.980618, 1.487, 4.405154]]}}], "superlattice": {"thicknesses_A": {"β-Al₀.₇₅Ga₁.₂₅O₃": 13.9, "β-AlGaO₃": 13.8}, "atoms_held": [1, 4, 7, 10, 13, 16, 19, 21, 23, 25, 26, 28, 31, 34, 37, 39, 41, 44, 46, 48, 51, 53, 54, 56, 58, 60, 63, 66, 69, 72, 75, 78, 80, 82, 85, 88, 91, 93, 95, 98], "structure_before_relaxing_A": {"symbols": ["O", "O", "O", "O", "O", "O", "O", "O", "O", "O", "O", "O", "O", "O", "O", "O", "O", "O", "O", "O", "O", "O", "O", "O", "O", "O", "O", "O", "O", "O", "Al", "Al", "Al", "Al", "Al", "Al", "Al", "Al", "Ga", "Ga", "Ga", "Ga", "Ga", "Ga", "Ga", "Ga", "Ga", "Ga", "Ga", "Ga", "O", "O", "O", "O", "O", "O", "O", "O", "O", "O", "O", "O", "O", "O", "O", "O", "O", "O", "O", "O", "O", "O", "O", "O", "O", "O", "O", "O", "O", "O", "Al", "Al", "Al", "Al", "Al", "Al", "Al", "Al", "Al", "Al", "Ga", "Ga", "Ga", "Ga", "Ga", "Ga", "Ga", "Ga", "Ga", "Ga"], "cell": [[12.031, 0.0, 0.0], [0.0, 2.974, 0.0], [4.9856, 0.0, 27.788605]], "positions": [[1.840048, 0.0, 0.675806], [12.468048, 0.0, 6.255457], [11.065048, 0.0, 11.835108], [7.796751, 1.487, 0.639458], [6.393751, 1.487, 6.219109], [4.990751, 1.487, 11.79876], [5.639546, 0.0, 1.425404], [4.236546, 0.0, 7.005055], [2.833546, 0.0, 12.584706], [11.703074, 1.487, 1.455882], [10.300074, 1.487, 7.035533], [8.897074, 1.487, 12.615184], [9.294291, 0.0, 2.404518], [7.891291, 0.0, 7.984169], [6.488291, 0.0, 13.56382], [3.300584, 1.487, 2.45031], [1.897584, 1.487, 8.029961], [12.525584, 1.487, 13.609612], [1.337655, 0.0, 3.130932], [11.965655, 0.0, 8.710583], [7.278413, 1.487, 3.095529], [5.875413, 1.487, 8.67518], [4.951289, 0.0, 4.130136], [3.548289, 0.0, 9.709787], [11.047956, 1.487, 4.155051], [9.644956, 1.487, 9.734702], [8.772342, 0.0, 4.98082], [7.369342, 0.0, 10.560471], [2.783936, 1.487, 4.915155], [13.411936, 1.487, 10.494806], [7.466563, 0.0, 1.750045], [6.063563, 0.0, 7.329696], [4.660563, 0.0, 12.909347], [1.49967, 1.487, 1.789263], [12.12767, 1.487, 7.368914], [10.72467, 1.487, 12.948565], [3.138944, 0.0, 3.7985], [1.735944, 0.0, 9.378151], [9.150913, 1.487, 3.812808], [7.747913, 1.487, 9.392459], [10.676713, 0.0, 1.159334], [9.273713, 0.0, 6.738985], [7.870713, 0.0, 12.318636], [4.618156, 1.487, 1.119122], [3.215156, 1.487, 6.698773], [13.843156, 1.487, 12.278424], [12.068066, 0.0, 4.471223], [10.665066, 0.0, 10.050874], [5.977089, 1.487, 4.437217], [4.574089, 1.487, 10.016868], [9.625154, 0.0, 17.365025], [8.209994, 0.0, 22.900816], [3.609654, 1.487, 17.365025], [14.225494, 1.487, 22.900816], [13.479508, 0.0, 18.155154], [12.064348, 0.0, 23.690945], [7.464008, 1.487, 18.155154], [6.048848, 1.487, 23.690945], [5.085951, 0.0, 19.142868], [15.701791, 0.0, 24.678659], [11.101451, 1.487, 19.142868], [9.686291, 1.487, 24.678659], [10.545889, 0.0, 14.291178], [9.130729, 0.0, 19.826969], [7.715569, 0.0, 25.36276], [4.530389, 1.487, 14.291178], [15.146229, 1.487, 19.826969], [13.731069, 1.487, 25.36276], [14.183332, 0.0, 15.278892], [12.768172, 0.0, 20.814683], [11.353012, 0.0, 26.350474], [8.167832, 1.487, 15.278892], [6.752672, 1.487, 20.814683], [5.337512, 1.487, 26.350474], [6.006687, 0.0, 16.069021], [4.591527, 0.0, 21.604812], [15.207367, 0.0, 27.140603], [12.022187, 1.487, 16.069021], [10.607027, 1.487, 21.604812], [9.191867, 1.487, 27.140603], [15.308264, 0.0, 18.476374], [13.893104, 0.0, 24.012165], [9.292764, 1.487, 18.476374], [7.877604, 1.487, 24.012165], [12.354576, 0.0, 14.957672], [10.939416, 0.0, 20.493463], [9.524256, 0.0, 26.029254], [6.339076, 1.487, 14.957672], [4.923916, 1.487, 20.493463], [15.539756, 1.487, 26.029254], [6.435642, 0.0, 17.84766], [5.020482, 0.0, 23.383451], [12.451142, 1.487, 17.84766], [11.035982, 1.487, 23.383451], [9.196198, 0.0, 15.586386], [7.781038, 0.0, 21.122177], [6.365878, 0.0, 26.657968], [3.180698, 1.487, 15.586386], [13.796538, 1.487, 21.122177], [12.381378, 1.487, 26.657968]]}, "structure_after_relaxing_A": {"symbols": ["O", "O", "O", "O", "O", "O", "O", "O", "O", "O", "O", "O", "O", "O", "O", "O", "O", "O", "O", "O", "O", "O", "O", "O", "O", "O", "O", "O", "O", "O", "Al", "Al", "Al", "Al", "Al", "Al", "Al", "Al", "Ga", "Ga", "Ga", "Ga", "Ga", "Ga", "Ga", "Ga", "Ga", "Ga", "Ga", "Ga", "O", "O", "O", "O", "O", "O", "O", "O", "O", "O", "O", "O", "O", "O", "O", "O", "O", "O", "O", "O", "O", "O", "O", "O", "O", "O", "O", "O", "O", "O", "Al", "Al", "Al", "Al", "Al", "Al", "Al", "Al", "Al", "Al", "Ga", "Ga", "Ga", "Ga", "Ga", "Ga", "Ga", "Ga", "Ga", "Ga"], "cell": [[12.031, 0.0, 0.0], [0.0, 2.974, 0.0], [4.9856, 0.0, 27.788605]], "positions": [[1.813118, 0.0, 0.66415], [12.468048, 0.0, 6.255457], [11.058898, 0.0, 11.833834], [7.813035, 1.487, 0.647549], [6.393751, 1.487, 6.219109], [5.000761, 1.487, 11.804022], [5.649373, -0.0, 1.43299], [4.236546, 0.0, 7.005055], [2.847694, 0.0, 12.59638], [11.6868, 1.487, 1.458787], [10.300074, 1.487, 7.035533], [8.888277, 1.487, 12.607732], [9.298739, 0.0, 2.401522], [7.891291, 0.0, 7.984169], [6.492058, -0.0, 13.598024], [3.293694, 1.487, 2.445691], [1.897584, 1.487, 8.029961], [12.520023, 1.487, 13.603982], [1.333482, -0.0, 3.128521], [11.965655, 0.0, 8.710583], [7.282493, 1.487, 3.099889], [5.875413, 1.487, 8.67518], [4.949726, -0.0, 4.128369], [3.548289, 0.0, 9.709787], [11.04765, 1.487, 4.163529], [9.644956, 1.487, 9.734702], [8.772342, 0.0, 4.98082], [7.364048, -0.0, 10.562197], [2.783936, 1.487, 4.915155], [13.417645, 1.487, 10.499767], [7.474266, 0.0, 1.758526], [6.063563, 0.0, 7.329696], [4.67978, 0.0, 12.917555], [1.485115, 1.487, 1.78078], [12.12767, 1.487, 7.368914], [10.715726, 1.487, 12.942955], [3.134141, -0.0, 3.794907], [1.735944, 0.0, 9.378151], [9.156878, 1.487, 3.811091], [7.747913, 1.487, 9.392459], [10.666644, 0.0, 1.131147], [9.273713, 0.0, 6.738985], [7.85523, 0.0, 12.324824], [4.625574, 1.487, 1.132152], [3.215156, 1.487, 6.698773], [13.851644, 1.487, 12.283192], [12.068066, 0.0, 4.471223], [10.663514, 0.0, 10.049178], [5.977089, 1.487, 4.437217], [4.575995, 1.487, 10.019075], [9.621782, -0.0, 17.361944], [8.209994, 0.0, 22.900816], [3.609914, 1.487, 17.362132], [14.225494, 1.487, 22.900816], [13.479508, 0.0, 18.155154], [12.065008, -0.0, 23.6907], [7.464008, 1.487, 18.155154], [6.048451, 1.487, 23.690433], [5.085951, 0.0, 19.142868], [15.70492, -0.0, 24.680542], [11.101451, 1.487, 19.142868], [9.685094, 1.487, 24.678179], [10.544839, -0.0, 14.289546], [9.130729, 0.0, 19.826969], [7.71353, 0.0, 25.363294], [4.523616, 1.487, 14.276792], [15.146229, 1.487, 19.826969], [13.733059, 1.487, 25.366055], [14.185815, 0.0, 15.274158], [12.768172, 0.0, 20.814683], [11.349105, -0.0, 26.347503], [8.163137, 1.487, 15.267231], [6.752672, 1.487, 20.814683], [5.34506, 1.487, 26.359699], [6.003885, -0.0, 16.064848], [4.591527, 0.0, 21.604812], [15.219411, -0.0, 27.14301], [12.025377, 1.487, 16.066287], [10.607027, 1.487, 21.604812], [9.183005, 1.487, 27.140096], [15.308264, 0.0, 18.476374], [13.894059, -0.0, 24.015244], [9.292764, 1.487, 18.476374], [7.876622, 1.487, 24.013478], [12.359592, 0.0, 14.954357], [10.939416, 0.0, 20.493463], [9.521456, -0.0, 26.029738], [6.328983, 1.487, 14.951025], [4.923916, 1.487, 20.493463], [15.545686, 1.487, 26.031701], [6.434285, -0.0, 17.846222], [5.020482, 0.0, 23.383451], [12.451506, 1.487, 17.846654], [11.035982, 1.487, 23.383451], [9.192353, -0.0, 15.58414], [7.781038, 0.0, 21.122177], [6.373896, 0.0, 26.670564], [3.181462, 1.487, 15.581967], [13.796538, 1.487, 21.122177], [12.377104, 1.487, 26.657743]]}}, "run_times": ["r²SCAN relaxation of a strained layer in the DFT code, 2 runs (20 atoms): 29 to 44 s each on 16 vCPUs (AMD EPYC, Intel Xeon).", "r²SCAN bands and permittivity of a strained layer in the DFT code, 2 runs (20 atoms): 99 to 173 s each on 16 vCPUs (AMD EPYC).", "r²SCAN, HSE06, dielectric-dependent hybrid and spin–orbit levels of a strained layer in the DFT code, 2 runs (20 atoms): 83 to 166 s each on 16 vCPUs (AMD EPYC, Intel Xeon).", "r²SCAN relaxation of the superlattice (100 atoms): 91 s on 16 vCPUs (AMD EPYC)."]}